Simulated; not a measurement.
{"material": "amorphous SiO₂/largely crystalline HfO₂ with an oxide layer of 75% Pm and 25% Pb", "family": "dipole layers between amorphous silica and largely crystalline hafnia", "design": {"dopant": "Pm", "codopant": "Pb", "share": 25}, "added_cations_1e14_per_cm2": {"Pb": 1.81, "Pm": 5.44}, "method": "Learned potentials made this structure. NEP89 quenched the two films, and PET-MAD relaxed them, and then, with every mass set to 25 u, melted the middle of the stack at 5000 K, held it at 3200 K for 4.5 ps, cooled it to 1400 K in 9 ps and then to 100 K, and relaxed it. r²SCAN in our DFT code at 500 eV (PAW, Γ point, dipole correction) then relaxed it for up to 12 steps, towards 0.12 eV/Å. Atoms tagged 0 stayed where the potentials put them, and those tagged 2 moved as one body. The undoped stacks' and crystalline oxides' values were calculated beforehand in our DFT code, with the same PAW files. A threshold shift is the vacuum step of a blank, which is the same stack with a layer of HfO₂, less this stack's. The learned potential is poor for open 4f shells, so it melted La in place of Pm, and only the DFT relaxation tells the two apart. There Pm is trivalent, with its 4f electrons held in the core, so their levels are left out of the gap.", "check_against_measurements": "This method missed its check: for six elements, differences between mean shifts were 0.32 V off, where 0.25 was allowed and predicting no change gives 0.44. That supports a large change's direction, and not its size. The other quantities are unchecked. No measured shift was compared for Pb. No measured shift was compared for Pm.", "limits": "There is no silicon channel, gate metal or fixed charge, and the layer was put at the interface by hand. The potentials have no explicit long-range electrostatics. PET-MAD's energies favour large dipoles more than r²SCAN's do, so it probably exaggerates differences between layers. The slab's free faces can set its gap. The melt's height is fixed by an assumed volume for each oxide, which the added thickness mostly repeats.", "note": "This is one small glass. Its step scatters from glass to glass by 0.6 to 1.2 V, depending on the layer, so only the mean of many is a prediction. A state's shares are as our DFT code divides it among the atoms, and another division would give other shares.", "caution": "Some of these results are doubtful; see the notes after them.", "zero_of_the_shifts": "The blank only adds HfO₂ to HfO₂, which should shift nothing, yet its vacuum step lies 0.26 ± 0.05 V from that of the stack with no layer, for an unknown cause. So the zero of these shifts is unsure by about that much, and those from the blank were mostly more negative than the measured ones.", "threshold_shift_of_all_cells_V": {"mean": -0.621, "standard_error": 0.069, "cells": 128, "mean_from_the_stack_with_no_layer": -0.356}, "r2SCAN": {"vacuum_step_hafnia_less_silica_eV": -0.218, "slab_gap_eV": 3.846, "highest_filled_state_shares": {"O": 0.96, "Si": 0.0, "Hf": 0.04, "Pm": 0.0, "Pb": 0.0}, "lowest_empty_state_shares": {"O": 0.47, "Si": 0.03, "Hf": 0.02, "Pm": 0.1, "Pb": 0.37}, "threshold_shift_V": -1.781, "largest_force_left_eV_per_angstrom": 0.159, "dopants": {"Pb": {"effective_coordination_number": 3.95, "oxygen_bond_angstrom": 2.418, "share_of_its_oxygens_on_Si": 0.5, "share_of_its_oxygens_on_Hf": 0.5}, "Pm": {"effective_coordination_number": 5.22, "oxygen_bond_angstrom": 2.353, "share_of_its_oxygens_on_Si": 0.6, "share_of_its_oxygens_on_Hf": 0.4}}, "Si_O_Si_bridges": 41, "oxygens_on_one_Si": 14, "O_O_bonds": 0}, "HSE06_on_that_structure": {"vacuum_step_hafnia_less_silica_eV": -0.261, "slab_gap_eV": 4.837}, "structure_from_the_learned_potentials": {"cell_angstrom": [10.5, 10.5, 30.0], "elements": "O O O O Si O O Si O O O Si O O Si O O Si O O O O O O O O O O Si O Si O Si O O Si O Si O O O O Si O Si O O Si O O Si Si Si O O Si O O O O O Si Si O Si Si O Si Si Si O O O O O O O O O O O Hf Hf O Hf Hf O O O O O O O O O O O O O Hf O Hf O Hf O O O Hf O O O O Hf O O O O O Hf O Hf O Hf Hf Hf Hf Hf Hf Hf Hf O O O Hf Hf O O Hf O O O Hf O Hf Pm O O O Pb Pm O Pb O O O Pm Pm Pm O O O O Pm", "tags": "1011110101001111001100110100100110001000100101010101011100000001010010011121111122212121112221212222221212111222111122121121111121221222222211121111111111111111111", "positions_angstrom": [[1.278, 2.098, 9.913], [8.316, 8.392, 5.659], [5.087, 7.857, 11.212], [5.861, 1.69, 12.465], [5.396, 2.8, 11.262], [9.205, 0.32, 15.319], [6.318, 6.711, 5.48], [3.28, 4.787, 11.273], [1.421, 1.264, 5.734], [6.311, 10.452, 10.614], [6.534, 1.057, 6.159], [5.37, 5.598, 6.172], [4.821, 1.953, 10.008], [4.104, 5.097, 9.891], [8.907, 7.546, 11.046], [1.736, 4.446, 10.91], [9.181, 1.003, 5.8], [1.27, 0.757, 9.031], [4.003, 8.885, 18.801], [6.678, 3.718, 11.135], [0.269, 9.429, 5.935], [5.67, 9.144, 5.967], [0.234, 2.755, 12.31], [3.327, 7.508, 9.257], [2.613, 5.385, 7.775], [8.029, 2.726, 14.652], [7.86, 4.992, 8.336], [8.038, 2.604, 7.517], [5.109, 9.57, 14.502], [3.978, 0.631, 5.935], [2.709, 4.539, 6.391], [9.134, 6.182, 10.25], [3.706, 8.348, 10.619], [3.137, 3.019, 6.688], [5.168, 0.045, 8.232], [8.206, 8.943, 8.559], [1.025, 10.03, 10.066], [0.126, 0.5, 6.318], [1.202, 4.577, 5.798], [2.591, 0.856, 8.104], [2.406, 8.363, 11.632], [9.595, 8.329, 7.98], [6.825, 8.054, 6.241], [8.094, 7.385, 12.411], [2.78, 1.459, 6.603], [4.091, 3.502, 11.966], [8.992, 4.563, 5.997], [8.933, 1.892, 15.689], [10.44, 6.802, 6.006], [8.24, 0.538, 12.336], [10.389, 5.257, 6.479], [1.063, 9.264, 11.508], [3.793, 6.082, 8.616], [10.347, 8.148, 11.554], [9.698, 3.716, 10.172], [6.667, 0.258, 12.15], [3.939, 5.173, 5.503], [8.042, 10.459, 7.994], [7.034, 8.044, 7.87], [0.086, 0.824, 7.93], [4.993, 6.322, 7.572], [9.786, 8.22, 6.365], [7.77, 4.099, 6.987], [8.251, 8.718, 10.135], [9.235, 4.966, 9.206], [4.986, 0.356, 9.765], [6.305, 4.276, 6.328], [5.329, 0.082, 6.609], [0.666, 3.236, 10.855], [7.97, 1.132, 6.882], [10.423, 5.112, 8.114], [3.773, 9.96, 10.3], [9.639, 7.035, 20.822], [9.458, 3.625, 20.898], [5.698, 7.097, 24.466], [0.37, 5.124, 19.155], [5.745, 3.936, 16.555], [3.664, 4.779, 14.935], [4.867, 0.201, 20.762], [3.341, 5.942, 12.354], [8.461, 1.845, 22.703], [1.741, 8.842, 24.092], [4.327, 0.093, 22.993], [7.895, 1.541, 16.97], [9.575, 3.595, 22.993], [7.019, 3.197, 17.912], [5.739, 5.34, 22.51], [9.396, 9.382, 18.053], [5.284, 2.171, 18.552], [10.387, 2.545, 15.99], [8.14, 7.091, 24.518], [2.888, 0.093, 24.516], [3.212, 5.344, 22.704], [7.699, 1.877, 19.631], [0.448, 7.095, 24.464], [4.744, 3.602, 20.861], [5.698, 3.593, 24.468], [0.49, 8.841, 22.507], [2.889, 3.593, 24.52], [1.74, 5.343, 24.092], [8.14, 0.092, 24.516], [6.993, 8.842, 24.093], [2.248, 10.404, 17.11], [1.741, 1.841, 24.092], [4.37, 7.141, 20.913], [0.489, 5.344, 22.506], [0.516, 2.155, 18.79], [5.39, 8.771, 20.18], [8.875, 4.043, 17.917], [3.212, 1.844, 22.704], [8.463, 8.842, 22.703], [8.46, 5.344, 22.702], [8.968, 5.327, 19.723], [8.528, 8.299, 15.833], [4.736, 5.674, 18.639], [9.402, 10.37, 20.753], [8.139, 3.594, 24.52], [5.739, 1.835, 22.51], [10.124, 7.538, 16.952], [0.488, 1.834, 22.508], [3.962, 5.009, 16.962], [6.031, 9.803, 15.839], [6.991, 1.841, 24.094], [0.388, 4.052, 17.419], [2.61, 8.493, 17.488], [5.566, 5.549, 20.373], [5.855, 1.931, 20.45], [9.66, 1.794, 20.156], [4.326, 3.594, 22.996], [8.65, 8.566, 19.762], [2.889, 7.092, 24.518], [5.74, 8.841, 22.51], [6.934, 9.444, 18.856], [9.577, 0.094, 22.991], [6.992, 5.343, 24.094], [3.212, 8.843, 22.703], [0.448, 3.595, 24.462], [4.327, 7.095, 22.993], [5.699, 0.094, 24.466], [0.448, 0.093, 24.464], [4.447, 8.099, 14.31], [7.752, 9.87, 16.943], [6.914, 7.281, 20.302], [9.577, 7.094, 22.991], [2.429, 6.691, 14.391], [4.016, 0.244, 14.311], [1.079, 8.43, 15.672], [8.807, 6.905, 18.406], [5.698, 6.63, 12.85], [1.662, 0.536, 15.022], [7.066, 4.442, 19.599], [1.524, 6.565, 20.475], [3.094, 2.133, 15.98], [2.43, 4.011, 17.719], [0.797, 10.069, 12.88], [8.474, 2.909, 12.422], [2.915, 1.718, 18.281], [4.74, 2.697, 14.681], [3.292, 6.862, 16.547], [1.079, 7.796, 18.439], [6.276, 9.669, 13.281], [0.279, 5.727, 16.285], [9.11, 9.14, 13.704]]}, "structure_after_r2SCAN": {"cell_angstrom": [10.5, 10.5, 30.0], "elements": "O O O O Si O O Si O O O Si O O Si O O Si O O O O O O O O O O Si O Si O Si O O Si O Si O O O O Si O Si O O Si O O Si Si Si O O Si O O O O O Si Si O Si Si O Si Si Si O O O O O O O O O O O Hf Hf O Hf Hf O O O O O O O O O O O O O Hf O Hf O Hf O O O Hf O O O O Hf O O O O O Hf O Hf O Hf Hf Hf Hf Hf Hf Hf Hf O O O Hf Hf O O Hf O O O Hf O Hf Pm O O O Pb Pm O Pb O O O Pm Pm Pm O O O O Pm", "tags": "1011110101001111001100110100100110001000100101010101011100000001010010011121111122212121112221212222221212111222111122121121111121221222222211121111111111111111111", "positions_angstrom": [[1.262, 2.075, 9.95], [8.316, 8.392, 5.659], [5.082, 7.946, 11.152], [5.862, 1.76, 12.421], [5.421, 2.832, 11.192], [9.043, 0.507, 15.043], [6.318, 6.711, 5.48], [3.32, 4.856, 11.25], [1.421, 1.264, 5.734], [6.237, 10.49, 10.582], [6.534, 1.057, 6.159], [5.37, 5.598, 6.172], [4.727, 1.981, 9.996], [4.126, 5.067, 9.844], [8.864, 7.569, 11.062], [1.779, 4.404, 10.971], [9.181, 1.003, 5.8], [1.27, 0.757, 9.031], [3.383, 9.083, 18.42], [6.757, 3.646, 10.974], [0.269, 9.429, 5.935], [5.67, 9.144, 5.967], [0.224, 2.717, 12.357], [3.293, 7.49, 9.261], [2.613, 5.385, 7.775], [7.875, 2.903, 14.378], [7.86, 4.992, 8.336], [8.038, 2.604, 7.517], [4.617, 9.939, 14.339], [3.978, 0.631, 5.935], [2.709, 4.539, 6.391], [9.111, 6.208, 10.24], [3.657, 8.365, 10.606], [3.137, 3.019, 6.688], [5.168, 0.045, 8.232], [8.206, 8.943, 8.559], [0.978, 10.0, 10.005], [0.126, 0.5, 6.318], [1.202, 4.577, 5.798], [2.591, 0.856, 8.104], [2.351, 8.405, 11.627], [9.595, 8.329, 7.98], [6.825, 8.054, 6.241], [8.029, 7.475, 12.42], [2.78, 1.459, 6.603], [4.188, 3.617, 11.964], [8.992, 4.563, 5.997], [8.669, 2.024, 15.48], [10.44, 6.802, 6.006], [8.115, 0.415, 12.345], [10.389, 5.257, 6.479], [1.003, 9.302, 11.473], [3.793, 6.082, 8.616], [10.314, 8.16, 11.583], [9.722, 3.736, 10.206], [6.537, 0.25, 12.139], [3.939, 5.173, 5.503], [8.042, 10.459, 7.994], [7.034, 8.044, 7.87], [0.086, 0.824, 7.93], [4.993, 6.322, 7.572], [9.786, 8.22, 6.365], [7.77, 4.099, 6.987], [8.244, 8.747, 10.132], [9.235, 4.966, 9.206], [4.906, 0.382, 9.749], [6.305, 4.276, 6.328], [5.329, 0.082, 6.609], [0.677, 3.224, 10.904], [7.97, 1.132, 6.882], [10.423, 5.112, 8.114], [3.686, 9.977, 10.251], [8.987, 7.227, 20.572], [8.831, 3.755, 20.636], [5.042, 7.264, 24.187], [-0.166, 5.328, 19.033], [5.328, 4.026, 16.28], [3.364, 4.962, 14.607], [4.195, 0.345, 20.473], [3.36, 6.111, 12.19], [7.805, 2.012, 22.424], [1.085, 9.009, 23.813], [3.671, 0.261, 22.714], [7.541, 1.695, 16.683], [8.919, 3.762, 22.714], [6.522, 3.294, 17.715], [5.083, 5.507, 22.231], [8.824, 9.526, 17.874], [4.64, 2.329, 18.27], [10.117, 2.688, 15.838], [7.484, 7.258, 24.239], [2.232, 0.26, 24.238], [2.556, 5.511, 22.425], [7.058, 2.005, 19.381], [-0.208, 7.262, 24.185], [4.122, 3.771, 20.58], [5.042, 3.76, 24.188], [-0.166, 9.008, 22.228], [2.233, 3.76, 24.241], [1.084, 5.51, 23.813], [7.484, 0.26, 24.237], [6.337, 9.009, 23.814], [1.76, 10.54, 16.451], [1.085, 2.008, 23.813], [3.71, 7.302, 20.593], [-0.167, 5.511, 22.227], [0.064, 2.233, 18.637], [4.731, 8.928, 19.866], [8.389, 4.063, 17.82], [2.556, 2.011, 22.424], [7.807, 9.009, 22.424], [7.804, 5.511, 22.423], [8.386, 5.476, 19.521], [7.992, 8.512, 15.61], [4.198, 5.801, 18.282], [8.755, 10.543, 20.506], [7.483, 3.762, 24.241], [5.083, 2.002, 22.231], [9.541, 7.603, 16.733], [-0.168, 2.001, 22.229], [3.423, 5.014, 16.663], [5.484, 10.229, 15.682], [6.335, 2.008, 23.815], [-0.102, 4.19, 17.347], [2.104, 8.646, 17.031], [4.926, 5.7, 20.064], [5.186, 2.073, 20.171], [9.093, 1.941, 19.896], [3.67, 3.761, 22.717], [7.994, 8.733, 19.53], [2.233, 7.26, 24.238], [5.084, 9.008, 22.231], [6.316, 9.601, 18.562], [8.921, 0.261, 22.712], [6.336, 5.51, 23.815], [2.556, 9.01, 22.424], [-0.208, 3.762, 24.183], [3.671, 7.262, 22.714], [5.043, 0.261, 24.187], [-0.208, 0.26, 24.185], [3.868, 8.5, 14.289], [7.247, 10.056, 16.726], [6.252, 7.457, 20.04], [8.921, 7.261, 22.712], [2.229, 6.909, 14.049], [3.66, 0.68, 13.943], [0.371, 8.236, 15.147], [8.206, 7.03, 18.173], [5.653, 7.044, 12.995], [1.323, 1.166, 14.564], [6.476, 4.634, 19.318], [0.899, 6.906, 20.248], [2.794, 2.501, 15.714], [1.915, 4.077, 17.554], [0.728, 10.205, 12.767], [8.414, 2.706, 12.257], [2.376, 1.796, 17.831], [4.503, 2.958, 14.411], [2.683, 6.876, 16.274], [0.578, 8.028, 18.04], [5.854, 9.738, 13.191], [-0.42, 5.765, 16.204], [9.194, 9.146, 13.735]]}, "notes_on_the_results": {"known_limit": "Where our DFT code holds a lanthanide's 4f shell in the core, it uses pslibrary's PAW files with an added f projector. That projector was set by agreement with VASP, so a repeat in VASP isn't wholly independent. "}, "run_times": ["melt and quench of 2 cells with the learned potential PET-MAD, 64 runs (163 atoms): 2,333 to 4,987 s each on 4 vCPUs (AMD EPYC, Intel Xeon).", "r²SCAN relaxation in our DFT code, 128 runs (163 atoms): 156 to 1,598 s each on 16 vCPUs (AMD EPYC, Intel Xeon).", "HSE06 single point in our DFT code, 4 runs (163 atoms): 1,265 to 1,348 s each on 16 vCPUs (AMD EPYC, Intel Xeon)."]}